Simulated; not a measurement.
{"film": "amorphous In–Ga–Zn oxide (In:Ga:Zn = 1:3:6)", "defect": "one H in an oxygen vacancy", "method": "Plane-wave PAW DFT in VASP 6.6.1, with the potentials In_d, Ga_d_GW, Zn, O and H, at 450 eV, in a periodic amorphous cell of about 72 metal atoms, made self-consistent at the one k-point (¼, ¼, ¼). Each run begins with a rough one in PBEsol, which in a charged cell gives a BRMIX warning, as it starts from neutral atoms. Every run is a single point at a structure that r²SCAN relaxed in our DFT code, in a cell that a learned potential had quenched. A defect's structure is a minimum from a search about one site. It needn't be the lowest there, nor its charge the stable one. The cell has one defect for about 100 O, and a uniform background cancels any charge. Its O are matched to the perfect film's by the least movement, which also names any vacant site, and a distance from the defect is from the nearest of that site and its H. r²SCAN and LAK are meta-GGAs, and HSE06 is a screened hybrid. A shift is a core electron's binding energy, as XPS sees it, less its element's mean in the perfect cell. An initial-state shift has no hole, and is that of the depth of r²SCAN's 1s level, for the metals too. A shift with the hole comes from the cost in total energy of taking an electron from one atom's O 1s, In 3d, Ga 2p or Zn 2p shell and out of the cell, while the valence electrons relax, without spin, and the atoms and the other core electrons are held. That cost less the 1s level's depth is set against its mean over eight O, or two atoms of that metal, drawn at random from the perfect cell, and the difference is added to the initial-state shift. A defect's cell is aligned with the perfect one on the levels of the half of the atoms that lie furthest from the defect. The atoms described are any hydroxyl's O, the nearest metal to any H on metal and, where electrons are trapped, the nearby metal or pair of metals whose spheres gain most s electrons in r²SCAN. Beside an H, those must also match the metals that hold the electrons in our DFT code. If that leaves no O or no metal, the most changed one is added, which is that within 4 Å whose 1s level the defect moves most, up or down. In, Ga and Zn count as bonded to O within 2.65, 2.35 and 2.5 Å, and to H within 2.45, 2.2 and 2.25, and H to O within 1.3.", "film's_making": "The film is modelled by 8 cubic, periodic and stoichiometric cells of 154 atoms, with no surface and no hydrogen of their own. A learned potential cooled each from a melt, at 10 K/ps from 1,900 to 700 K, at no pressure. r²SCAN relaxed the cells to zero pressure, though a cube keeps a shear stress of about 1 GPa, and aged them: it put a vacancy (neutral, and +2) or a proton at each O, or a hydride beside each metal atom, relaxed, undid that and relaxed again, and kept any form that was over 0.04 eV lower with no O–O or metal–metal bond. A wider search can still find lower ones. A sputtered or ALD film isn't made so, and its structure may differ.", "known_errors": "An initial-state shift can have the wrong sign beside a defect: in our first 450 or so defects, r²SCAN's hole added 0.4 to 1.0 eV at a hydroxyl, and took 0.3 to 1.0 eV from a metal with trapped electrons, 0.2 ± 0.1 from a hydride's metal and 0.1 ± 0.2 from an O beside a vacancy. Beside a charged defect that was alone, with no free carriers, the shifts would be roughly 0.2 eV higher for each positive charge and lower for each negative one, which can be 100% of them, and that isn't added. The few drawn atoms leave the zero of the shifts with a hole unsure by about 0.04 eV, or 8% of a shift of 0.5 eV. In five defects' cells, a cutoff of 600 eV or four k-points moved r²SCAN's shifts by at most 0.01 eV, or 2% of their mean size. Between gases, such shifts were within about 5% of those of PySCF with all electrons, though each metal had only two or three gases. No larger cell was tried, and no second code has repeated a film.", "lab_check": "Against hydroxyls' measured O 1s shifts in eight crystalline hydroxides and oxyhydroxides, r²SCAN's were 14% (0.16 eV) off on average, mostly too small, which passes our bar of 25%. LAK's and HSE06's were 12% off. In amorphous InGaZnO₄, ZnGa₂O₄ and ZnAl₂O₄, seven separations of O 1s from a metal's line, less the same in that metal's own oxide, were 92% (0.23 eV) off in r²SCAN, which misses that bar, though the sources themselves scatter by 0.1 to 0.3 eV. The shifts of metal–metal bonds in GaSe and InSe had the right sign and were 33% too small, but are too few for a test. No shift at a vacancy or a hydride was checked.", "series": "XPS shifts: single H atoms in oxygen vacancies in amorphous In–Ga–Zn oxide (In:Ga:Zn = 1:3:6)", "cell": {"name": "cell 7, site 91", "atoms_with_no_defect": "In7 Ga21 Zn42 O84", "side_Å": 12.59, "film's_density_g/cm³": 5.44}, "charge": "−1", "hydrogen_is": "H on metal", "metals_about_the_vacant_site_in_the_perfect_film": "Zn4", "atoms_within_4_Å_of_the_defect_or_described_below,_by_their_numbers_in_this_cell,_xyz_in_Å": "the vacant site: 2.92 -1.29 1.61; H 153: 0.00 0.00 0.00; Zn 67: 1.88 -0.14 1.46; Zn 41: -1.61 -0.16 0.02; In 6: 2.77 -2.27 2.92; Zn 63: 1.07 0.55 -1.42; Zn 69: 3.76 -1.86 0.00; O 148: 2.14 -0.81 -0.38; O 83: -2.09 1.72 -0.12; O 100: 0.24 2.38 -1.47; O 149: 4.71 -1.88 3.76; O 118: 5.60 -1.63 0.61; O 109: -2.19 -0.98 1.71; O 79: 2.93 1.66 1.35; O 77: -2.30 -1.31 -1.54; O 99: 0.73 0.46 2.95; O 116: 3.79 -3.89 0.14; O 80: 0.22 0.29 -3.18; Zn 39: 6.08 -1.35 2.56; Zn 48: 1.63 -2.30 -1.77; Zn 43: -0.87 3.22 -0.19; Zn 29: 4.29 1.64 2.84; O 89: 1.93 -1.63 4.92; O 112: 3.50 -4.40 3.03; Ga 11: -1.19 -0.94 -3.18; O 111: -0.10 -2.43 -2.61; In 0: -1.20 -0.31 3.39; O 130: 0.70 -3.74 3.15; Zn 47: 1.78 0.37 4.69; Zn 68: 0.01 2.35 2.85; O 85: 6.04 0.63 2.19; O 145: 3.60 -2.40 -1.95; O 141: 0.46 3.52 1.37; Zn 54: -1.05 2.09 -3.03; Zn 52: 3.62 1.87 -0.50; O 129: 2.82 1.49 -2.23; Zn 62: 6.28 0.13 0.15", "about_this_form": ["A wider search in r²SCAN has since found a lower form at this site and charge.", "Its H is bonded as at charge +1, and metals nearby trap the two further electrons. Except in Ga-rich films with no In, such forms nearly always lie over their site's form at +1 in HSE06, even with the Fermi level at the conduction edge."], "atoms": [{"line": "O 1s of atom 116", "is": "the most changed O within 4 Å", "neighbours_(and_how_many_O_each_metal_has)": "Zn at 1.89 Å (4 O), Zn at 2.02 Å (4 O), Ga at 2.02 Å (5 O), Zn at 2.03 Å (4 O)", "from_the_defect_Å": 3.12, "in_the_perfect_film": "Ga at 1.87 Å (4 O), Zn at 1.93 Å (4 O), Zn at 2.01 Å (4 O), Zn at 2.06 Å (4 O)", "moved_from_there_Å": 0.13, "initial-state_shift_in_r²SCAN_eV": -0.2, "of_which_the_change_from_the_perfect_film_eV": -0.51, "shift_with_the_hole_eV": {"r²SCAN": -0.37, "LAK": -0.44, "HSE06": -0.4}}, {"line": "Zn 2p of atom 41", "is": "the nearest metal to an H on metal", "neighbours": "O at 1.94, 1.97 and 2.05 Å; H at 1.62 Å; nearest metal Ga at 3.10 Å", "from_the_defect_Å": 1.62, "in_the_perfect_film": "O at 1.94, 1.97, 2.00 and 2.05 Å; nearest metal Zn at 3.15 Å", "moved_from_there_Å": 0.24, "initial-state_shift_in_r²SCAN_eV": 0.17, "of_which_the_change_from_the_perfect_film_eV": 0.38, "shift_with_the_hole_eV": {"r²SCAN": -0.12, "LAK": -0.17, "HSE06": -0.17}}, {"line": "In 3d of atom 6", "is": "a metal with a share of the trapped electrons", "neighbours": "O at 2.15, 2.25, 2.27 and 2.55 Å; nearest metal Zn at 2.73 Å", "from_the_defect_Å": 1.64, "in_the_perfect_film": "O at 2.02, 2.08, 2.13, 2.15 and 2.20 Å; nearest metal Ga at 2.99 Å", "moved_from_there_Å": 0.38, "s_electrons_gained_in_r²SCAN": 0.2, "initial-state_shift_in_r²SCAN_eV": 0.42, "of_which_the_change_from_the_perfect_film_eV": 0.65, "shift_with_the_hole_eV": {"r²SCAN": -0.16, "LAK": -0.13, "HSE06": -0.22}}], "other_atoms_within_4_Å": {"columns": "the atom (and its neighbours), its distance from the defect in Å, its initial-state shift in r²SCAN, and the change in that from the perfect film, in eV", "rows": ["Zn 67 (3 O, was 4 O) 1.55 0.71 0.99", "Zn 63 (4 O and 1 H, was 4 O) 1.86 0.08 0.25", "Zn 69 (4 O) 1.91 0.21 0.63", "O 148 (Zn4) 2.19 -0.16 -0.32", "O 83 (GaZn2) 2.71 -0.59 -0.13", "O 100 (InZn3) 2.81 -0.56 -0.07", "O 149 (InGaZn) 2.86 -0.24 0.11", "O 118 (Zn4) 2.89 0.31 0.22", "O 109 (InGaZn) 2.95 0.10 0.05", "O 79 (GaZn3) 2.96 0.42 0.05", "O 77 (Ga2Zn2) 3.06 0.40 0.04", "O 99 (InZn3) 3.08 0.38 0.15", "O 80 (GaZn3) 3.20 -0.45 -0.01", "Zn 39 (4 O) 3.30 0.14 0.32", "Zn 48 (4 O) 3.33 0.07 0.01", "Zn 43 (4 O) 3.34 -0.35 -0.05", "Zn 29 (4 O) 3.46 0.21 0.18", "O 89 (InGaZn2) 3.47 0.28 0.14", "O 112 (InGaZn2) 3.47 0.23 0.12", "Ga 11 (5 O) 3.52 -0.15 0.05", "O 111 (GaZn3) 3.57 -0.43 0.07", "In 0 (4 O) 3.60 0.48 0.16", "O 130 (InGaZn2, was InGaZn) 3.65 -0.24 0.12", "Zn 47 (4 O) 3.68 -0.20 0.20", "Zn 68 (4 O) 3.70 -0.01 0.05", "O 85 (GaZn3) 3.71 0.16 0.16", "O 145 (Ga2Zn2, was GaZn2) 3.80 -0.29 -0.20", "O 141 (GaZn3) 3.81 0.39 0.00", "Zn 54 (5 O) 3.83 -0.44 -0.04", "Zn 52 (4 O) 3.86 0.04 -0.03", "O 129 (InGaZn2) 3.89 0.11 -0.19", "Zn 62 (4 O) 3.93 -0.04 0.13"]}, "initial-state_shifts_in_r²SCAN_of_the_cell's_83_O": {"mean_change_from_the_perfect_film_of_the_19_within_4_Å_eV": -0.01, "greatest_eV": {"here": 0.76, "at_the_same_sites_in_the_perfect_film": 0.74}, "number_over_+0.8_eV": {"here": 0, "at_the_same_sites_in_the_perfect_film": 0}}, "rough_addition_to_the_shifts_beside_the_defect_if_it_were_alone,_with_no_background_or_free_carriers,_as_a_point_charge_in_the_film's_calculated_static_permittivity_eV": -0.23, "mean_seconds_for_one_hole_on_16_vCPUs,_with_the_last_two_starting_from_r²SCAN's_orbitals": {"the start in PBEsol": 201, "r²SCAN": 310, "LAK": 438, "HSE06": 2326}, "run_times": ["r²SCAN ground state, with core levels and field gradients, in VASP, 2 runs (154 atoms): 324 to 504 s each on 16 vCPUs (AMD EPYC).", "single points with a core hole in r²SCAN, then LAK, then HSE06, in VASP, 3 runs (154 atoms): 2,631 to 4,037 s each on 16 vCPUs (AMD EPYC, Intel Xeon).", "LAK ground state, with core levels and field gradients, in VASP (154 atoms): 764 s on 16 vCPUs (AMD EPYC).", "HSE06 ground state, with core levels and field gradients, in VASP (154 atoms): 2,184 s on 16 vCPUs (Intel Xeon)."]}